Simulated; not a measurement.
{"formula": "LaCuTa2O7Cl", "space_group": "P4/mmm", "property": "a calculation that gave no result", "of": {"calculation": "magnetocrystalline anisotropy", "settings": {"functional": "r2SCAN", "self-consistent": false}}, "method": {"name": "magnetocrystalline anisotropy, for the crystal as relaxed in r²SCAN+U (U = 3 eV on Cu)", "program": "dft"}, "notes": ["The remaining notes are on the crystal's structure and ground state.", "In our tests on ten oxides and oxychlorides of divalent Cu, the gap in r²SCAN with a U missed measured ones by 0.4 eV on average, and was from 1.0 too narrow to 0.4 too wide.", "r²SCAN+U can choose the wrong magnetic order, or give one to a crystal that really has none."], "structure": {"cell": {"a": 3.867, "c": 11.772}, "sites": [["La", "1a", 0, 0, 0], ["Cu", "1d", 0.5, 0.5, 0.5], ["Ta", "2h", 0.5, 0.5, 0.1928], ["O", "1c", 0.5, 0.5, 0], ["O", "2h", 0.5, 0.5, 0.344], ["O", "4i", 0, 0.5, 0.1556], ["Cl", "1b", 0, 0, 0.5]], "relaxed_in": "r²SCAN+U (U = 3 eV on Cu)", "starting_structure": "a calculated one from the Materials Project"}, "ground_state": {"method": "r²SCAN+U", "program": "dft", "energy_above_hull_meV_per_atom": 52, "magnetic_order": "antiferromagnetic"}, "notes_on_the_results": {"notes": ["The anisotropy is not settled, since the spins' response to spin–orbit coupling could not be solved in second variation. Self-consistent runs, which don't need that response, weren't made."]}, "run_times": {"this_calculation": ["r²SCAN single point with force-theorem magnetic anisotropy, stopped by an error (24 atoms, 30 k-points, spin-polarised): 49 s on 16 vCPUs (AMD EPYC).", "r²SCAN single point (24 atoms, 30 k-points, spin-polarised): 53 s on 4 vCPUs (AMD EPYC).", "r²SCAN single point (24 atoms, 56 k-points, spin-polarised): 27 s on 16 vCPUs (AMD EPYC).", "pymatgen, Ewald sums of magnetic dipoles: 1 s on 4 vCPUs (AMD EPYC).", "Together these used 24 vCPU-minutes."]}}